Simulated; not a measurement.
{"formula": "AgGaP2Se6", "space_group": "Pbca", "property": "Bader charges", "method": {"name": "r²SCAN+rVV10, with Bader's analysis of the density", "program": "our DFT code", "known_error": "In our tests on over 100 crystals, our DFT code's and VASP's mean charges of an element differed by 0.01 e in the median, and by about 0.3 e at most, in perchlorates, where our DFT code's match a calculation with all the electrons."}, "notes": ["Sites are numbered by element in the order of the structure's list, and are given only where an element's atoms differ by 0.05 e or more.", "A Bader charge is not an oxidation state: in a salt it's usually smaller, and in an alloy it also counts how the atoms share the space.", "Our own script averages the atoms' charges, and gives any maximum of the density on a bond between two like atoms of a non-metal or metalloid to those atoms.", "The remaining notes are on the crystal's structure and ground state.", "r²SCAN+rVV10 puts Cu's and Ag's filled d levels too high, so such a compound's gap is typically 0.6 to 1.1 eV too narrow, and can close."], "structure": {"cell": {"a": 7.482, "b": 12.144, "c": 22.594}, "sites": [["Ag", "8c", 0.1395, 0.0907, 0.0129], ["Ga", "8c", 0.23, 0.633, 0.8416], ["P", "8c", 0.0414, 0.6014, 0.3436], ["P", "8c", 0.2384, 0.133, 0.4123], ["Se", "8c", 0.0308, 0.2333, 0.6917], ["Se", "8c", 0.0386, 0.2352, 0.366], ["Se", "8c", 0.1272, 0.535, 0.9309], ["Se", "8c", 0.1579, 0.7009, 0.4937], ["Se", "8c", 0.1788, 0.0127, 0.1192], ["Se", "8c", 0.1851, 0.5086, 0.2729]], "relaxed_in": "r²SCAN+rVV10", "starting_structure": "a measured one from the Crystallography Open Database"}, "values": {"mean_charges_e": {"Ag": 0.34, "Ga": 1.05, "P": 0.41, "Se": -0.37}, "charges_of_unlike_sites_e": {"Se1": -0.41, "Se2": -0.36, "Se3": -0.38, "Se4": -0.33, "Se5": -0.32, "Se6": -0.39}, "mean_basin_volumes_Å3": {"Ag": 21.2, "Ga": 14.2, "P": 15.0, "Se": 31.9}}, "ground_state": {"method": "r²SCAN+rVV10", "program": "our DFT code", "energy_above_hull_meV_per_atom": 0, "magnetic_order": "none"}, "run_times": {"this_property": ["Our DFT code, r²SCAN+rVV10 single point with Bader charges (80 atoms, 24 k-points): 3.4 min on 16 vCPUs (Intel Xeon)."]}}